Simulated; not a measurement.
{"formula": "RbTmP4O12", "space_group": "P2_1/c", "property": "point defect", "of": {"defect": "Tm on Rb's site"}, "method": {"name": "r²SCAN supercell at one k-point, searched from several starting structures in PBEsol, corrected for its size, and set against HSE06's band edges, with the 4f electrons of Tm held in the core, as many as Tm³⁺ has", "program": "VASP 6.6.1, with our DFT code for the band edges and the permittivity, and pydefect 0.10.1 for the correction", "known_error": "This sort of defect wasn't checked systematically, but donors' levels deeper than 0.1 eV were 0.4 eV from measured ones on average, and anion vacancies' 0.6 eV; any level at which the 4f shell of Tm gains or loses an electron is missing, and so is any charge that needs one; formation energies were 0.5 eV off for Schottky and Frenkel pairs, nearly all in halides, and a like calculation of neutral oxygen vacancies was 0.8 eV off."}, "notes": ["Charges from +2 to 0 were calculated, in a supercell of 72 atoms whose images lie 8.8 Å apart. There, at one mean-value k-point, away from Γ, VASP relaxed twelve defect structures with PBEsol, and then, with r²SCAN, the best at each charge that the defect held. A relaxation stops, often at its first step in the second functional, once it is predicted to gain under 4 meV more in the first or 8 meV in the second, and that gain is counted. One that runs out of steps may have up to 50 meV left. The size correction (after Kumagai and Oba) uses a static permittivity of 6.1 to 7.3 by axis.", "Aligned by the mean electrostatic potential, HSE06's valence-band top lies 0.85 eV below r²SCAN's, and its conduction-band bottom 0.32 eV above r²SCAN's, whose gap is 6.42 eV with the supercell's settings. The 4f electrons of Tm are held in the core, so any band edge, level or trapping that they would bring is left out. Unless it is said below, a deep level stays put while those edges move, so its depth changes by that edge's shift.", "The remaining notes are on the crystal's structure and ground state.", "Tm is calculated as trivalent, with its 4f electrons held in the core, so their moment and levels are left out. Its PAW file is pslibrary's, regenerated with an added f projector that was set by agreement with VASP.", "Tm's empty 4f level may really lie below the conduction band, and narrow the gap.", "The gap in r²SCAN is usually too narrow, unless a real 4f level lies inside it."], "caution": "Some of these results are doubtful; see the notes after them.", "values": {"host_band_gap_eV": 7.58, "stable_charges": [2, 1, 0], "further_charges_may_be_stable": true, "transition_levels": [{"charges": "+2/+1", "above_valence_band_eV": 4.84, "below_conduction_band_eV": 2.74, "kind": "electron localised at the defect"}, {"charges": "+1/0", "above_valence_band_eV": null, "below_conduction_band_eV": null}], "formation_energy_with_fermi_level_at_valence_band_top_eV": {"+2": -4.49, "+1": 0.35, "0": 7.78}, "formation_energy_with_fermi_level_in_mid_gap_eV": 3.09, "growth_for_these_energies": {"favours_the_defect": "most", "chemical_potentials_from_elements_at_0_K_eV": {"Tm": -7.61, "Rb": -3.22}, "in_equilibrium_with": ["elemental P", "solid TmP₃O₉ (structure by analogy)", "solid TmPO₄ from the Materials Project"]}, "opposite_growth": {"chemical_potentials_from_elements_at_0_K_eV": {"Tm": -11.9, "Rb": -4.2}, "in_equilibrium_with": ["O₂ gas at 1000 K and 1 bar", "solid RbPO₃ from the Materials Project", "solid TmP₅O₁₄ from the Materials Project"], "adds_to_formation_energy_eV": 3.32}, "unpaired_electrons_outside_4f_shells": {"+2": 0, "+1": 1, "0": 0}, "capture_of_a_carrier": {"charge_before": 1, "captures": "hole", "zero_phonon_line_eV": 4.84, "relaxation_energy_eV": 1.2, "mean_phonon_energy_meV": 70, "huang_rhys_factor": null, "classical_barrier_to_nonradiative_capture_eV": 2.76, "emission_peak_if_radiative_eV": 3.64, "emission_width_at_300_K_eV": 0.73}}, "structure": {"cell": {"a": 10.199, "b": 8.793, "c": 12.685, "beta": 124.13}, "sites": [["Rb", "4e", 0.2331, 0.0629, 0.0428], ["Tm", "4e", 0.3158, 0.7278, 0.8176], ["P", "4e", 0.0248, 0.0241, 0.2802], ["P", "4e", 0.1985, 0.6128, 0.0247], ["P", "4e", 0.3272, 0.1708, 0.3685], ["P", "4e", 0.3906, 0.0919, 0.7424], ["O", "4e", 0.0364, 0.5508, 0.9011], ["O", "4e", 0.0737, 0.5868, 0.7191], ["O", "4e", 0.1349, 0.5933, 0.3016], ["O", "4e", 0.1555, 0.1571, 0.3455], ["O", "4e", 0.1634, 0.7146, 0.0997], ["O", "4e", 0.269, 0.0469, 0.5967], ["O", "4e", 0.2807, 0.2102, 0.756], ["O", "4e", 0.2973, 0.6727, 0.9818], ["O", "4e", 0.3719, 0.0256, 0.3367], ["O", "4e", 0.4249, 0.5427, 0.325], ["O", "4e", 0.4317, 0.2437, 0.4949], ["O", "4e", 0.4745, 0.6773, 0.7429]], "relaxed_in": "r²SCAN", "starting_structure": "a calculated one from the Materials Project"}, "ground_state": {"method": "r²SCAN", "program": "our DFT code", "energy_above_hull_meV_per_atom": 0, "magnetic_order_without_4f_moments": "none"}, "notes_on_the_results": {"notes": ["At the level (+2/+1) the electron is localised on a pair of Tm that were 3.24 Å apart. Its energy is taken from the orbital that it fills, in the distorted cell with that orbital empty, since r²SCAN would spread it out, and moves with the conduction-band bottom from r²SCAN to HSE06. The level (+1/0) isn't settled, since if the localised electron comes out too deep, it comes out too near the conduction band. The crossing (+2/0) doesn't depend on that, and lies 6.13 eV above the valence-band top.", "At a charge of +2, it has 7 O at 2.27 to 2.48 Å and 2 P at 2.87 to 3.68 Å, where Rb had 11 O at 2.91 to 3.52 Å and 2 P at 3.50 Å (of which 7 O are now 3.67 to 4.80 Å away), and lies 2.1 Å off the site. At a charge of 0, it has 6 O at 2.23 to 3.45 Å and 2 P at 2.96 to 3.42 Å, where Rb had 11 O at 2.91 to 3.52 Å and 2 P at 3.50 Å (of which 6 O are now 3.69 to 4.39 Å away), and lies 1.3 Å off the site. At a charge of +1 the defect has the localised electron. It is shared by two Tm, which close from 3.24 to 2.94 Å and hold 54% and 37% of its orbital.", "At a charge of +1 the defect can capture a hole from the valence-band top, which frees 4.84 eV. The atoms then move, by 4.8 amu^½ Å in mass-weighted distance, and give 1.20 eV to phonons, so the emission peaks at 3.64 eV. Of that relaxation, 0.45 eV is the correction for the cell's size, mostly for the ions' polarisation beyond it. The motion and its forces are only those within the cell. By the forces that set off that motion, the phonons' mean energy is 70 meV, and so the Huang–Rhys factor is 17. That makes the band 0.68 eV wide at half its height in the cold, and 0.73 eV at 300 K. The two states' parabolas cross 2.8 eV up, which is the classical barrier to capture without light. Any error in HSE06's gap passes into these energies. Stiff modes rule the phonons' mean energy, and far softer ones the atoms' motion, so that Huang–Rhys factor can't be trusted. This isn't the light of a transition within Tm's own d or f shells, which wasn't calculated. The hole is taken from its band's edge, though by this method it first traps itself in this crystal, by 1.06 eV, which would lower the zero-phonon line by as much. In our tests in GaN, this method's emission peaks were 0.15 to 0.9 eV too low.", "No run was made at a negative charge, since the search stops where PBEsol shows no level of the defect's own for more electrons, so such a state isn't ruled out.", "By this method an electron also traps itself in the perfect crystal, by 1.59 eV, so no more than the rest of its depth binds it to the defect.", "These numbers aren't settled, and are only for information. Counted from the valence-band top, the runs put the level (+1/0) at 7.43 eV.", "O₂ is taken as no richer than at 1000 K and 1 bar, and all else is at 0 K. With the Fermi level less than 2.24 eV above the valence-band top its energy is below zero, so it would form until it had pushed the Fermi level back.", "The charge +1 may not be stable, since its electron moves with a band edge that may lie far beyond HSE06's. At a charge of +2 it has moved so far that it is really an interstitial beside a vacancy. Only the nearest neighbours are listed, so longer bonds may be left out. HSE06 often makes so wide a gap too narrow, by a few tenths of an eV or, in the widest, by over 2 eV, so levels may lie further from one edge or both than is given, and one just inside the true gap may be missed. The edges' error also passes into the formation energies of charged states, and of those with a shallow or localised carrier."]}, "run_times": {"this_property": ["Our DFT code, r²SCAN single point (72 atoms, 18 k-points): 15 s on 16 vCPUs (AMD EPYC).", "Our DFT code, HSE06 single point with band energies (72 atoms, 8 k-points, bands at 1 k-point): 6.5 min on 32 vCPUs (Intel Xeon).", "Our DFT code, r²SCAN single point with band energies (72 atoms, 24 k-points, bands at 4 k-points): 28 s on 16 vCPUs (Intel Xeon).", "Our DFT code, r²SCAN DFPT Γ-point phonons, permittivity and Born charges with their ground state (72 atoms, 18 k-points): 2.2 h on 16 vCPUs (AMD EPYC).", "pydefect, finite-size charge corrections, 12 runs: 3 to 8 s each on 4 vCPUs (Intel Xeon), summing to 50 s.", "Its runs, timed or not, include those on the perfect crystal, and any on an element, but not those behind its hull of competing phases."]}}